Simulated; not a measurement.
{"film": "amorphous In–Ga–Zn oxide (In:Ga:Zn = 2:1:1)", "defect": "one added H", "method": "Plane-wave PAW DFT in VASP 6.6.1, with the potentials In_d, Ga_d_GW, Zn, O and H, at 450 eV, in a periodic amorphous cell of about 72 metal atoms, made self-consistent at the one k-point (¼, ¼, ¼). Each run begins with a rough one in PBEsol, which in a charged cell gives a BRMIX warning, as it starts from neutral atoms. Every run is a single point at a structure that r²SCAN relaxed in our DFT code, in a cell that a learned potential had quenched. A defect's structure is a minimum from a search about one site. It needn't be the lowest there, nor its charge the stable one. The cell has one defect for about 100 O, and a uniform background cancels any charge. Its O are matched to the perfect film's by the least movement, which also names any vacant site, and a distance from the defect is from the nearest of that site and its H. The O K edge is the absorption of X-rays by one O's 1s electron, in the dipole approximation, as the mean of three polarisations. The cell is made self-consistent, without spin, with a whole 1s electron or half of one taken from that O and from the cell, in the meta-GGA r²SCAN or LAK. With that density held, the empty levels are found at four special k-points. A line's energy is its level, plus the cost in total energy of the whole hole in the same functional, plus one constant for each method, which puts crystalline ZnO's highest peak at 537.6 eV, the median of seven published spectra, which span 1.1 eV. Lines are Gaussians, 1 eV wide at half height, and there are no vibrations or excitations of a second electron. Everything is for 528 to 548 eV. The edge is where the cross-section first reaches 0.25 Mb, the mean energy is weighted by it, and a peak is a maximum that stands out by 3% of the highest. An initial-state shift is the depth of r²SCAN's 1s level with no hole, less the mean in the perfect cell. For that, the levels of the half of the atoms that lie furthest from the defect are aligned with the perfect cell's. The O is the hydroxyl's, or at a vacancy the one within 4 Å whose level the vacancy changes most, up or down. It's compared with the O at the same site of the perfect film. A film's spectrum would be the mean over all its O. The initial-state shifts aren't corrected for the charged defect's periodic images or background. In, Ga and Zn count as bonded to O within 2.65, 2.35 and 2.5 Å, and to H within 2.45, 2.2 and 2.25, and H to O within 1.3.", "film's_making": "The film is modelled by 8 cubic, periodic and stoichiometric cells of 171 atoms, with no surface and no hydrogen of their own. A learned potential cooled each from a melt, at 10 K/ps from 1,900 to 700 K, at no pressure. r²SCAN relaxed the cells to zero pressure, though a cube keeps a shear stress of about 1 GPa, and aged them: it put a vacancy (neutral, and +2) or a proton at each O, or a hydride beside each metal atom, relaxed, undid that and relaxed again, and kept any form that was over 0.04 eV lower with no O–O or metal–metal bond. A wider search can still find lower ones. A sputtered or ALD film isn't made so, and its structure may differ.", "known_errors": "At three sites in r²SCAN with a whole hole, a 3×3×3 mesh in place of the four k-points changed the cross-section by 1% on average, and moved the edge and peaks by at most 0.1 eV, though a faint peak can come or go. No larger cell was tried, and no second code has repeated a spectrum.", "lab_check": "Six measured peaks of crystalline β-Ga₂O₃, In₂O₃ and Mg(OH)₂ were compared with our nearest ones. On the scale that we had fixed beforehand, from the highest peaks of ZnO and MgO, r²SCAN's with a whole hole were 1.0 eV off on average, or 30% of the peaks' spacing, which misses our bar of 15%. That matched different peaks of MgO, so after seeing the spectra we set the scale here on ZnO alone. On it the miss is 0.5 eV (15%) with a whole hole in either functional, which is no fresh test. Half a hole does as well on the oxides, but gives no separate first peak in the hydroxide. The heights weren't checked, and we found no measured spectrum of a film like these or of a defect.", "series": "O K edges: added H atoms in amorphous In–Ga–Zn oxide (In:Ga:Zn = 2:1:1)", "cell": {"name": "cell 8, site 120", "atoms_with_no_defect": "In36 Ga18 Zn18 O99", "side_Å": 12.94, "film's_density_g/cm³": 6.1}, "charge": "+1", "hydrogen_is": "a hydroxyl", "atoms_within_4_Å_of_the_defect_or_described_below,_by_their_numbers_in_this_cell,_xyz_in_Å": "H 171: 0.00 0.00 0.00; O 87: 0.48 -0.85 -0.09; O 146: -1.50 1.12 -0.15; Ga 37: -0.52 -1.69 -1.42; In 31: 1.06 -1.47 1.90; O 130: 0.14 0.38 2.64; In 6: -1.36 1.69 1.84; O 163: -0.01 -0.55 -2.80; O 120: -2.31 -1.49 -1.37; O 109: 0.52 2.46 -1.78; Ga 49: -1.35 2.40 -1.44; O 166: 1.84 2.28 1.11; In 3: 1.76 0.62 -2.60; O 124: -0.92 -2.20 2.22; O 168: 3.15 0.29 -0.94; In 23: -3.39 -0.11 -0.23; O 150: -2.95 0.24 1.95; Ga 50: 1.41 3.34 -0.32; O 84: -0.15 -3.48 -1.58; O 139: 3.18 -1.56 1.47; O 170: 1.15 -3.60 1.14; O 116: -2.23 1.62 -2.83; Ga 41: 3.69 -1.40 -0.42", "about_this_form": ["A wider search in r²SCAN has since found a lower form at this site and charge.", "The film doesn't go back once this defect is undone, so its changes include a lasting rearrangement."], "O": "atom 87", "is": "a hydroxyl's O", "neighbours_(and_how_many_O_each_metal_has)": "Ga at 1.87 Å (4 O), In at 2.17 Å (6 O); H at 0.983 Å", "from_the_defect_Å": 0.98, "in_the_perfect_film": "Ga at 1.81 Å (4 O), In at 2.08 Å (6 O)", "moved_from_there_Å": 0.7, "initial-state_shift_in_r²SCAN_eV": 0.75, "of_which_the_change_from_the_perfect_film_eV": 1.54, "absorption_in_the_perfect_film": {"cross-section_in_Mb_at_every_0.5_eV_from_528_eV": {"r²SCAN, whole hole": "0.00 0.00 0.00 0.01 0.02 0.06 0.15 0.30 0.56 0.87 1.02 0.90 0.73 0.58 0.51 0.57 0.64 0.70 0.80 0.85 0.74 0.62 0.57 0.54 0.48 0.43 0.40 0.37 0.33 0.31 0.31 0.29 0.27 0.31 0.37 0.44 0.48 0.47 0.44 0.43 0.44", "r²SCAN, half a hole": "0.00 0.00 0.01 0.02 0.05 0.11 0.19 0.31 0.48 0.69 0.88 1.01 0.99 0.76 0.61 0.62 0.71 0.83 0.94 0.96 0.90 0.83 0.77 0.67 0.61 0.57 0.52 0.46 0.42 0.41 0.37 0.32 0.31 0.36 0.44 0.50 0.51 0.48 0.47 0.47 0.50", "LAK, whole hole": "0.00 0.00 0.00 0.01 0.03 0.07 0.16 0.33 0.61 0.89 0.98 0.82 0.67 0.56 0.53 0.60 0.66 0.68 0.76 0.80 0.70 0.59 0.52 0.49 0.45 0.42 0.39 0.37 0.33 0.32 0.32 0.28 0.27 0.31 0.38 0.45 0.49 0.47 0.43 0.41 0.42"}, "peaks_in_eV_(and_Mb)": {"r²SCAN, whole hole": "533.0 (1.02), 537.4 (0.86), 546.2 (0.48)", "r²SCAN, half a hole": "533.7 (1.03), 537.3 (0.96), 545.8 (0.52)", "LAK, whole hole": "532.9 (0.99), 537.4 (0.81), 546.1 (0.49)"}, "edge_eV": {"r²SCAN, whole hole": 531.37, "r²SCAN, half a hole": 531.26, "LAK, whole hole": 531.3}, "mean_energy_eV": {"r²SCAN, whole hole": 538.41, "r²SCAN, half a hole": 538.53, "LAK, whole hole": 538.39}}, "absorption_with_the_defect": {"cross-section_in_Mb_at_every_0.5_eV_from_528_eV": {"r²SCAN, whole hole": "0.00 0.00 0.00 0.00 0.00 0.00 0.00 0.00 0.00 0.02 0.05 0.13 0.27 0.50 0.74 0.84 0.90 1.17 1.45 1.40 1.17 1.04 1.07 1.01 0.86 0.74 0.72 0.68 0.59 0.47 0.38 0.33 0.29 0.27 0.28 0.30 0.30 0.29 0.32 0.38 0.41", "r²SCAN, half a hole": "0.00 0.00 0.00 0.00 0.00 0.00 0.00 0.00 0.01 0.04 0.07 0.14 0.23 0.36 0.49 0.55 0.67 0.77 0.79 0.91 1.10 1.31 1.45 1.29 1.10 1.12 1.17 1.09 0.94 0.77 0.63 0.52 0.41 0.36 0.36 0.35 0.34 0.35 0.41 0.47 0.50", "LAK, whole hole": "0.00 0.00 0.00 0.00 0.00 0.00 0.00 0.00 0.00 0.01 0.04 0.11 0.25 0.47 0.73 0.86 0.94 1.20 1.45 1.37 1.14 0.98 1.02 1.00 0.85 0.72 0.70 0.67 0.58 0.48 0.38 0.33 0.29 0.27 0.28 0.30 0.30 0.29 0.32 0.37 0.41"}, "peaks_in_eV_(and_Mb)": {"r²SCAN, whole hole": "537.1 (1.47)", "r²SCAN, half a hole": "539.0 (1.45), 540.9 (1.17)", "LAK, whole hole": "537.1 (1.46), 539.2 (1.03)"}, "edge_eV": {"r²SCAN, whole hole": 533.95, "r²SCAN, half a hole": 534.09, "LAK, whole hole": 534.01}, "mean_energy_eV": {"r²SCAN, whole hole": 539.41, "r²SCAN, half a hole": 540.21, "LAK, whole hole": 539.41}}, "change_from_the_perfect_film_eV": {"edge": {"r²SCAN, whole hole": 2.58, "r²SCAN, half a hole": 2.84, "LAK, whole hole": 2.71}, "mean energy": {"r²SCAN, whole hole": 0.99, "r²SCAN, half a hole": 1.68, "LAK, whole hole": 1.02}}, "run_times": ["r²SCAN ground state, with core levels and field gradients, in VASP, 2 runs (171 to 172 atoms): 694 to 1,074 s each on 16 vCPUs (AMD EPYC, Intel Xeon).", "r²SCAN single point with a core hole, and its absorption at that density, in VASP, 2 runs (171 to 172 atoms): 2,855 to 3,921 s each on 16 vCPUs (AMD EPYC).", "r²SCAN single point with half a core hole, and its absorption at that density, in VASP, 2 runs (171 to 172 atoms): 1,642 to 2,990 s each on 16 vCPUs (AMD EPYC).", "LAK single point with a core hole, and its absorption at that density, in VASP, 2 runs (171 to 172 atoms): 2,697 to 3,049 s each on 16 vCPUs (AMD EPYC).", "LAK ground state, with core levels and field gradients, in VASP, 2 runs (171 to 172 atoms): 686 to 758 s each on 16 vCPUs (AMD EPYC, Intel Xeon)."]}